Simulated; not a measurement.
{"formula": "Mg3PdPt2Ga3", "space_group": "P-62m", "property": "orbital make-up of the electronic states", "method": {"name": "r²SCAN, with Löwdin's projections of the states", "program": "our DFT code", "known_error": "In our tests on 61 crystals, our DFT code and VASP agreed within 0.05 eV on a centre and 1 point on a share nine times in ten, but another choice of orbitals often changes a share by 10 to 60% of itself, and typically moves a centre by 0.1 eV, or by 0.3 for an early metal's d and 0.7 for a metal's p."}, "notes": ["Our DFT code projects the states on free atoms' orbitals, made orthogonal by Löwdin's method, and our own script averages over energy, so counts and shares are approximate.", "A shell's centre is the mean energy of the middle 80% of its filled states, over all its element's atoms, and its marks are the means around their 10% and 90% points. Its count includes its share of the bonds, so a formally empty shell has one too.", "Energies are from the Fermi level, and states are counted down to −12 eV, or −17 for Ga 4s and Ga 4p. A shell may have gaps between its marks, so its centre is a mean and needn't be a level. Weight in a distant band can pull a mark far out, and the centre too.", "Densities of states are of both spins, and are converged to about 5%, except beside narrow peaks and in dips. Those at the Fermi level are averaged over about 0.1 eV, so beside a steep edge they take in its tail.", "The rest of the states lies in shells that aren't named, such as most elements' outer s, or in no orbital, as between the atoms. Most metals' empty p shells aren't projected on, so their neighbours' counts and shares take in part of that weight.", "These states are calculated without spin–orbit coupling, which would split Pt 5d."], "caution": "The crystal's structure or ground state is in some doubt; see the notes after the results.", "structure": {"cell": {"a": 7.222, "c": 3.255}, "sites": [["Mg", "3f", 0.386, 0, 0], ["Pd", "1a", 0, 0, 0], ["Pt", "2d", "1/3", "2/3", 0.5], ["Ga", "3g", 0.7172, 0, 0.5]], "relaxed_in": "r²SCAN", "starting_structure": "a calculated one from the Open Quantum Materials Database"}, "values": {"filled_shells": {"Pd 4d": {"electrons_per_atom": 9.3, "centre_eV": -3.74, "lower_mark_eV": -5.2, "upper_mark_eV": -2.3}, "Pt 5d": {"electrons_per_atom": 9.3, "centre_eV": -3.47, "lower_mark_eV": -4.8, "upper_mark_eV": -2.0}, "Ga 4s": {"electrons_per_atom": 1.4, "centre_eV": -6.52, "lower_mark_eV": -9.0, "upper_mark_eV": -1.4}, "Ga 4p": {"electrons_per_atom": 2.5, "centre_eV": -3.39, "lower_mark_eV": -6.9, "upper_mark_eV": -0.5}}, "states_at_the_fermi_level_per_eV_per_atom": 0.31, "mean_states_per_eV_per_atom_in_ranges_from_the_fermi_level": {"−1.5 to 0 eV": 0.39, "−0.3 to 0 eV": 0.31, "0 to 0.3 eV": 0.28, "0 to 1.5 eV": 0.29}, "shares_at_the_fermi_level_percent": {"Ga 4p": 50, "Pt 5d": 15, "Ga 4s": 9, "Pd 4d": 5, "the rest": 21}, "states_at_the_fermi_level_per_eV_per_atom_of_its_element": {"Pd 4d": 0.13, "Pt 5d": 0.21, "Ga 4s": 0.08, "Ga 4p": 0.46}}, "ground_state": {"method": "r²SCAN", "program": "our DFT code", "energy_above_hull_meV_per_atom": 34, "magnetic_order": "none"}, "notes_on_the_results": {"notes": ["Within 1.5 eV of the Fermi level the density of states, per eV and atom and averaged over about 0.1 eV, is highest (0.54) at −0.50 eV. It stays above half of that from −1.68 to +0.83 eV, which reaches beyond those 1.5 eV. Within 1.5 eV of the Fermi level it is lowest (0.26) at +1.20 eV.", "The remaining notes are on the crystal's structure and ground state.", "The crystal's relaxation moved far from the starting structure."]}, "run_times": {"this_property": ["Our DFT code, r²SCAN single point with density of states (9 atoms, 396 k-points, 2,420-point k-mesh for the density of states): 20 s on 16 vCPUs (AMD EPYC)."]}}